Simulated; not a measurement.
{"series": "Selective deposition: SiMe₃(NMe₂) [(dimethylamino)trimethylsilane] on each surface", "what_changes": "the surface", "about": "These values are gathered from the members' own records, and the series may have further members that aren't given here. A pair of members is compared in the methods that have both. The methods disagree on it if two put it in opposite orders, each by more than any stated margin, and it's otherwise too close to tell if one is within that margin. Signs are counted likewise. A percentage is null where the mean size is within the margin. Agreement between methods doesn't show that they're right.", "quantities": [{"quantity": "the whole molecule's adsorption energy, in eV", "methods_and_checks": ["Plane-wave PAW DFT on slabs in the DFT code. Learned potentials proposed the structures, r²SCAN+rVV10 converged them, and any other method is a single point on those. Energies have no zero-point terms. The fastest of the searched reactions is taken for each member, by transition-state theory at 250 °C and 10 Pa, so its sort can change along the series. No rate can exceed the gas's collisions with a site. A star marks what is bound to the surface, and an amorphous face is one small patch, whose sites may not be typical. A product can fall back until its by-product leaves, or until a further step uses it up, which is assumed to take a second. An H atom that splits off an arriving molecule on a metal is assumed not to return. This method's transition states missed our check against measurements: r²SCAN+rVV10 put 18 of 19, mostly of small molecules on silicon and metals, lower against the gas than experiments do, and was off by 0.38 eV on average (76% of their mean size, or 3.7 decades in a rate at 250 °C), and rev-vdW-DF2 by 0.30 eV (59%). A second check judged r²SCAN+rVV10's mean errors by pass marks that we fixed beforehand. Its measurements are mostly of small molecules, and its desorptions mostly of weakly bound ones, near 200 K. The 55 free-energy barriers to desorption from metals were 22% off, mostly too high, which passes, but is no better than guessing one value for all (rev-vdW-DF2 was 30% off, mostly too low, and misses). Without Au and Ag r²SCAN+rVV10's error is 32%, which would miss. The 31 on bare oxides and graphite were 18% off, which passes (rev-vdW-DF2 was 29% off, and misses). The 20 prefactors of desorption were 1.5 decades off, mostly too high, which only just passes, but is no better than guessing one value for all. The 16 free-energy barriers to a first reaction on metals were 26% off, mostly too low, which misses (rev-vdW-DF2 was 26% off, mostly too low, and misses). The 14 free-energy barriers to a layer's decomposition on metals were 51% off, mostly too high, which misses, and is no better than guessing one value for all (rev-vdW-DF2 was 50% off, and misses). The worst was four times too high, in a perfect layer that left its fragments no free site, and 3 more layers gave no value. The 10 chances that a precursor reacts at a collision were 4.2 decades off, too high in 8, which misses, and is no better than guessing one value for all (rev-vdW-DF2 was 4.0 decades off, too high in 8, and misses). About half of those references are our estimates from the dose that saturates a face, whereas the calculation is for its best site. The 12 chances that H₂ or CH₄ reacts at a collision with a metal were 1.6 decades off, too high in 12, which passes (rev-vdW-DF2 was 1.0 decades off, too high in 10, and passes). The 43 full layers' densities were 27% off, which misses. On metals the outcome was right for 42 of 43 molecules that react on heating, and 18 of 27 that leave whole, which misses. Another 5 of its slowest cases hadn't ended. No rate was checked for a precursor of Mo, Ru or Hf, on a native oxide, or for any precursor on a layer. These are calculated steps on ideal slabs, and no forecast of whether or where a film grows, even where the methods agree. A rule that we built on such steps called 22 of 50 published cases of selective deposition rightly (44%), where always saying “no selectivity” gets 25."], "members": [{"member": "4H-SiC(0001), with one H on each top Si atom", "r²SCAN+rVV10": -0.41, "rev-vdW-DF2": -0.41, "optB88-vdW": -0.58, "HSE06-D3(BJ)": -0.56, "ωB97M-V": -0.52}, {"member": "4H-SiC(0001), with one OH on each top Si atom", "r²SCAN+rVV10": -0.64, "optB88-vdW": -0.77, "HSE06-D3(BJ)": -0.63, "ωB97M-V": -0.68}, {"member": "Co(0001), with a full layer of H in fcc hollows", "note": "A ligand's leaving with one of the face's H wasn't among the sorts that were searched, and its top might be lower.", "r²SCAN+rVV10": -0.64, "rev-vdW-DF2": -0.58, "optB88-vdW": -0.77}, {"member": "Cu(100), with half a layer of Cl in fourfold hollows (c(2×2))", "r²SCAN+rVV10": -0.58, "optB88-vdW": -0.76}, {"member": "Cu₂O(100) with 5.6 bridging OH per nm² (a model of copper's native oxide)", "r²SCAN+rVV10": -0.97, "rev-vdW-DF2": -0.84, "optB88-vdW": -1.04}, {"member": "GaN(0001), with OH on three in four of the top Ga atoms and H₂O on the rest", "r²SCAN+rVV10": -0.67, "rev-vdW-DF2": -0.57, "optB88-vdW": -0.78, "HSE06-D3(BJ)": -0.67, "ωB97M-V": -0.66}, {"member": "Ge(100)-(2×1), with one H on each dimer atom", "note": "Our H-terminated Ge(100) is taken to keep all its H, but a dimer's loss of H₂ costs only 1.3 eV on average in r²SCAN+rVV10. So a hot face has some bare dimers, whose reactions are left out, and can outweigh those that are given.", "r²SCAN+rVV10": -0.46, "rev-vdW-DF2": -0.44, "optB88-vdW": -0.61, "HSE06-D3(BJ)": -0.59, "ωB97M-V": -0.52}, {"member": "Mo(110), with half a layer of O in threefold hollows (2×1)", "r²SCAN+rVV10": -0.93, "rev-vdW-DF2": -0.72, "optB88-vdW": -0.9}, {"member": "Ru(0001), with a full layer of H in fcc hollows", "note": "A ligand's leaving with one of the face's H wasn't among the sorts that were searched, and its top might be lower.", "r²SCAN+rVV10": -0.71, "rev-vdW-DF2": -0.61, "optB88-vdW": -0.77}, {"member": "Ru(0001), with a quarter layer of O in hcp hollows (2×2)", "r²SCAN+rVV10": -1.21, "rev-vdW-DF2": -0.91, "optB88-vdW": -1.03}, {"member": "Si(100)-(2×1), with one Cl on each dimer atom", "r²SCAN+rVV10": -0.47, "rev-vdW-DF2": -0.44, "optB88-vdW": -0.63, "HSE06-D3(BJ)": -0.49}, {"member": "Si(100)-(2×1), with one H on each dimer atom", "note": "Our H-terminated Si(100) is taken to keep all its H, but a dimer's loss of H₂ costs only 2.2 eV on average in r²SCAN+rVV10. So a hot face has some bare dimers, whose reactions are left out, and can outweigh those that are given.", "r²SCAN+rVV10": -0.45, "rev-vdW-DF2": -0.45, "optB88-vdW": -0.61, "ωB97M-V": -0.53}, {"member": "Si(100)-(2×1), with one NH₂ and one H on each dimer, and every NH₂ on the same side of the row", "rev-vdW-DF2": -0.49, "optB88-vdW": -0.69, "HSE06-D3(BJ)": -0.61, "ωB97M-V": -0.62}, {"member": "Si(100)-(2×1), with one OH and one H on each dimer, and every OH on the same side of the row", "r²SCAN+rVV10": -0.81, "rev-vdW-DF2": -0.81, "optB88-vdW": -0.96, "HSE06-D3(BJ)": -0.84, "ωB97M-V": -0.78}, {"member": "Si(110), with one H on each top Si atom", "r²SCAN+rVV10": -0.42, "rev-vdW-DF2": -0.44, "optB88-vdW": -0.6, "HSE06-D3(BJ)": -0.53, "ωB97M-V": -0.53}, {"member": "Si₀.₅Ge₀.₅(100), with OH on each dimer's Si and H on its Ge, on alternate sides of the row", "r²SCAN+rVV10": -0.86, "rev-vdW-DF2": -0.83, "optB88-vdW": -0.99, "HSE06-D3(BJ)": -0.9, "ωB97M-V": -0.83}, {"member": "Si₀.₅Ge₀.₅(100)-(2×1), with one H on each dimer atom", "note": "Our H-terminated SiGe(100) is taken to keep all its H, but a dimer's loss of H₂ costs only 1.7 eV on average in r²SCAN+rVV10. So a hot face has some bare dimers, whose reactions are left out, and can outweigh those that are given.", "r²SCAN+rVV10": -0.46, "rev-vdW-DF2": -0.46, "optB88-vdW": -0.62, "HSE06-D3(BJ)": -0.59, "ωB97M-V": -0.54}, {"member": "TiN(111), with a full layer of F in the places of the next N", "r²SCAN+rVV10": -0.51, "rev-vdW-DF2": -0.42, "optB88-vdW": -0.65}, {"member": "TiN(111), with a full layer of NH in the places of the next N", "r²SCAN+rVV10": -0.66, "rev-vdW-DF2": -0.58, "optB88-vdW": -0.78}, {"member": "TiN(111), with a full layer of O in the places of the next N, and H on one O in three", "note": "Our oxidised TiN ends in a closed, ordered layer, in which each O is bonded to three Ti, with no terminal OH or open Ti. In r²SCAN+rVV10 at 250 °C, eight inhibitors reacted 3 to 26 decades more slowly on it than on our amorphous TiO₂, so a real, disordered oxide on TiN may be far more reactive.", "r²SCAN+rVV10": -1.21, "rev-vdW-DF2": -1.12, "optB88-vdW": -1.33}, {"member": "W(110), with half a layer of O in threefold hollows (2×1)", "r²SCAN+rVV10": -0.85, "rev-vdW-DF2": -0.71, "optB88-vdW": -0.89}, {"member": "a disordered RuO₂ layer on Ru(0001), with 3.8 OH per nm² (a model of ruthenium's native oxide)", "note": "The face has rearranged under the bound molecule, in that 1 of its Ru–O bonds parted. The binding includes that, and no barrier to it was searched for. In r²SCAN+rVV10 the sizes of the face's moments grow by 3 μB in all under the bound molecule, and the binding includes that change.", "r²SCAN+rVV10": -1.6, "rev-vdW-DF2": -1.3, "optB88-vdW": -1.5}, {"member": "aminated monoclinic HfO₂(001), with 3.8 bridging NH₂ and 3.8 bridging OH per nm²", "r²SCAN+rVV10": -0.72, "rev-vdW-DF2": -0.6, "optB88-vdW": -0.81, "HSE06-D3(BJ)": -0.86, "ωB97M-V": -0.77}, {"member": "amorphous Al₂O₃ with 7.2 F per nm²", "r²SCAN+rVV10": -1.91, "rev-vdW-DF2": -1.76, "optB88-vdW": -2.03, "HSE06-D3(BJ)": -1.92, "ωB97M-V": -2.0}, {"member": "amorphous Al₂O₃ with 7.2 OH per nm²", "r²SCAN+rVV10": -1.18, "rev-vdW-DF2": -1.04, "optB88-vdW": -1.27, "HSE06-D3(BJ)": -1.15, "ωB97M-V": -1.3}, {"member": "amorphous HfO₂ with 6.7 F per nm²", "r²SCAN+rVV10": -1.56, "rev-vdW-DF2": -1.28, "optB88-vdW": -1.57, "HSE06-D3(BJ)": -1.66, "ωB97M-V": -1.67}, {"member": "amorphous HfO₂ with 6.7 OH per nm²", "r²SCAN+rVV10": -1.17, "rev-vdW-DF2": -0.89, "optB88-vdW": -1.18, "HSE06-D3(BJ)": -1.27, "ωB97M-V": -1.31}, {"member": "amorphous InGaZnO₄ with 6.9 OH per nm²", "r²SCAN+rVV10": -1.02, "rev-vdW-DF2": -0.89, "optB88-vdW": -1.16, "HSE06-D3(BJ)": -1.07, "ωB97M-V": -1.0}, {"member": "amorphous MoO₃ with 4.1 OH per nm² (a model of molybdenum's native oxide)", "note": "In r²SCAN+rVV10 both the bound molecule and the face have gained spin, so an electron has probably moved between them, and the binding includes that. The bound molecule is an ion, with a Bader charge of +0.9 e and no bond to the face. The search for poses also met a reacted state at about -2.8 eV in r²SCAN+rVV10, below the bound molecule and every product on the surface that is given. No path to it is given, so the molecule may be held more firmly than these values and rates suggest. D3's coefficients for Mo switch near these structures, by a step of about 0.17 eV for each such atom, so HSE06-D3(BJ)'s values are less sure.", "r²SCAN+rVV10": -1.09, "rev-vdW-DF2": -0.82, "optB88-vdW": -1.12, "HSE06-D3(BJ)": -1.23}, {"member": "amorphous SiO₂ with 4.1 F per nm²", "r²SCAN+rVV10": -0.66, "rev-vdW-DF2": -0.58, "optB88-vdW": -0.9, "HSE06-D3(BJ)": -0.76, "ωB97M-V": -0.72}, {"member": "amorphous SiO₂ with 4.1 OH per nm²", "r²SCAN+rVV10": -1.08, "optB88-vdW": -1.3, "HSE06-D3(BJ)": -1.18}, {"member": "amorphous SiO₂ with 4.1 Si–CH₃ per nm²", "r²SCAN+rVV10": -0.61, "rev-vdW-DF2": -0.58, "optB88-vdW": -0.85, "HSE06-D3(BJ)": -0.72, "ωB97M-V": -0.68}, {"member": "amorphous Si₂N₂O with 1.7 NH₂, 3.4 OH and 3.4 NH per nm²", "r²SCAN+rVV10": -0.81, "rev-vdW-DF2": -0.72, "optB88-vdW": -0.94, "HSE06-D3(BJ)": -0.86, "ωB97M-V": -0.83}, {"member": "amorphous Si₃N₄ with 4.3 F and 4.3 NH per nm²", "r²SCAN+rVV10": -0.76, "rev-vdW-DF2": -0.7, "optB88-vdW": -0.91, "HSE06-D3(BJ)": -0.85, "ωB97M-V": -0.82}, {"member": "amorphous Si₃N₄ with 4.3 NH₂ and 4.3 NH per nm²", "r²SCAN+rVV10": -0.71, "rev-vdW-DF2": -0.63, "optB88-vdW": -0.85, "HSE06-D3(BJ)": -0.76}, {"member": "amorphous TiO₂ with 4.1 OH per nm²", "r²SCAN+rVV10": -1.22, "rev-vdW-DF2": -0.99, "optB88-vdW": -1.27, "HSE06-D3(BJ)": -1.28, "ωB97M-V": -1.29}, {"member": "bare C54-TiSi₂(001)", "note": "The face has rearranged under the bound molecule, in that 2 of its Si–Si and 2 of its Ti–Si bonds parted. The binding includes that, and no barrier to it was searched for.", "r²SCAN+rVV10": -1.21, "rev-vdW-DF2": -1.01, "optB88-vdW": -1.23}, {"member": "bare Co(0001)", "r²SCAN+rVV10": -1.08, "rev-vdW-DF2": -0.84, "optB88-vdW": -0.97}, {"member": "bare CoSi₂(111), ending in a Si–Co–Si trilayer", "r²SCAN+rVV10": -1.11, "optB88-vdW": -0.97}, {"member": "bare Cu(100)", "r²SCAN+rVV10": -1.08, "rev-vdW-DF2": -0.77, "optB88-vdW": -0.9}, {"member": "bare Cu(110)", "r²SCAN+rVV10": -1.29, "optB88-vdW": -1.04}, {"member": "bare Cu(111)", "r²SCAN+rVV10": -0.93, "rev-vdW-DF2": -0.66, "optB88-vdW": -0.81}, {"member": "bare Ir(111)", "r²SCAN+rVV10": -1.42, "rev-vdW-DF2": -1.08, "optB88-vdW": -1.17}, {"member": "bare Mo(110)", "r²SCAN+rVV10": -1.33, "rev-vdW-DF2": -1.1, "optB88-vdW": -1.15}, {"member": "bare NiSi(010), in the setting Pnma, whose b is the shortest axis", "r²SCAN+rVV10": -1.54, "rev-vdW-DF2": -1.28, "optB88-vdW": -1.33}, {"member": "bare Pt(111)", "r²SCAN+rVV10": -1.55, "rev-vdW-DF2": -1.2, "optB88-vdW": -1.31}, {"member": "bare Rh(111)", "r²SCAN+rVV10": -1.53, "rev-vdW-DF2": -1.17, "optB88-vdW": -1.26}, {"member": "bare Ru(0001)", "r²SCAN+rVV10": -1.45, "rev-vdW-DF2": -1.1, "optB88-vdW": -1.15}, {"member": "bare Ru(10-10)", "r²SCAN+rVV10": -1.87, "rev-vdW-DF2": -1.58, "optB88-vdW": -1.63}, {"member": "bare RuO₂(110)", "r²SCAN+rVV10": -1.82, "rev-vdW-DF2": -1.62, "optB88-vdW": -1.82}, {"member": "bare Ta(110)", "r²SCAN+rVV10": -1.22, "rev-vdW-DF2": -0.94, "optB88-vdW": -1.03}, {"member": "bare TiC(100)", "r²SCAN+rVV10": -1.09, "rev-vdW-DF2": -0.95, "optB88-vdW": -1.1}, {"member": "bare TiN(100)", "r²SCAN+rVV10": -1.21, "rev-vdW-DF2": -0.98, "optB88-vdW": -1.16}, {"member": "bare W(110)", "r²SCAN+rVV10": -1.38, "rev-vdW-DF2": -1.11, "optB88-vdW": -1.14}, {"member": "bare WC(0001), ending in W", "note": "The search for poses also met a reacted state (SiMe₃(NMe₂) → SiC₄H₁₂N* + CH₂* + H*) at about -3.8 eV in r²SCAN+rVV10, below the bound molecule and every product on the surface that is given. No path to it is given, so the molecule may be held more firmly than these values and rates suggest.", "r²SCAN+rVV10": -1.31, "rev-vdW-DF2": -1.14, "optB88-vdW": -1.19}, {"member": "bare amorphous Al₂O₃", "r²SCAN+rVV10": -1.95, "rev-vdW-DF2": -1.76, "optB88-vdW": -1.96, "HSE06-D3(BJ)": -1.98, "ωB97M-V": -1.99}, {"member": "bare amorphous HfO₂", "r²SCAN+rVV10": -1.8, "rev-vdW-DF2": -1.54, "optB88-vdW": -1.76, "HSE06-D3(BJ)": -1.94, "ωB97M-V": -1.91}, {"member": "bare cubic TaN(100), distorted", "note": "Our TaN(100) has only three planes, which may be too few. ", "r²SCAN+rVV10": -1.44, "rev-vdW-DF2": -1.11, "optB88-vdW": -1.23}, {"member": "bare tetragonal W₂N(001), of the β-Mo₂N type", "r²SCAN+rVV10": -1.76, "rev-vdW-DF2": -1.43, "optB88-vdW": -1.49}, {"member": "bare β-Mo₂N(001)", "r²SCAN+rVV10": -1.63, "rev-vdW-DF2": -1.35, "optB88-vdW": -1.44}, {"member": "chlorinated monoclinic HfO₂(-111), with 2.3 terminal Cl and 6.9 bridging Cl per nm²", "r²SCAN+rVV10": -0.51, "rev-vdW-DF2": -0.46, "optB88-vdW": -0.66, "HSE06-D3(BJ)": -0.63}, {"member": "dried amorphous SiO₂, with strained, exposed Si and 1.4 free OH per nm²", "rev-vdW-DF2": -1.71, "optB88-vdW": -1.95, "ωB97M-V": -1.93}, {"member": "hydroxylated hexagonal La₂O₃(0001), with 10.0 OH per nm²", "rev-vdW-DF2": -0.67, "optB88-vdW": -0.88, "HSE06-D3(BJ)": -0.97}, {"member": "hydroxylated monoclinic HfO₂(-111), with 2.3 terminal OH and 2.3 bridging OH per nm²", "r²SCAN+rVV10": -1.25, "rev-vdW-DF2": -0.98, "optB88-vdW": -1.22, "HSE06-D3(BJ)": -1.32, "ωB97M-V": -1.33}, {"member": "hydroxylated monoclinic ZrO₂(-111), with 4.5 bridging OH per nm²", "note": "The face has rearranged under the bound molecule, in that 1 of its Zr–O bonds parted. The binding includes that, and no barrier to it was searched for.", "r²SCAN+rVV10": -1.12, "optB88-vdW": -1.16, "HSE06-D3(BJ)": -1.32, "ωB97M-V": -1.22}, {"member": "hydroxylated rutile SnO₂(110), with 4.7 terminal OH and 4.7 bridging OH per nm²", "rev-vdW-DF2": -0.72, "HSE06-D3(BJ)": -0.82}, {"member": "hydroxylated wurtzite ZnO(0001), with 5.6 bridging OH per nm²", "note": "The face has rearranged under the bound molecule, in that 4 of its Zn–O bonds parted. The binding includes that, and no barrier to it was searched for.", "r²SCAN+rVV10": -1.01, "rev-vdW-DF2": -0.62, "optB88-vdW": -0.89, "HSE06-D3(BJ)": -0.93, "ωB97M-V": -0.98}, {"member": "methylated amorphous SiO₂ (a model of SiOCH), with 2.8 Si–CH₃ and 1.4 OH per nm²", "r²SCAN+rVV10": -0.84, "optB88-vdW": -0.98, "HSE06-D3(BJ)": -0.88, "ωB97M-V": -0.82}, {"member": "wurtzite CoO(0001) with 5.7 bridging OH per nm² (a model of cobalt's native oxide)", "note": "On the cobalt oxide, rev-vdW-DF2 and optB88-vdW nearly close the slab's gap (to 0.1 and 0.2 eV, against 0.9 in r²SCAN+rVV10 and 2.6 in HSE06-D3(BJ)), so their values there deserve less trust. For two layers' loss by heat they put the products 0.4 to 1.1 eV (18 to 36%) below r²SCAN+rVV10's, where HSE06-D3(BJ) put them 0.3 eV above.", "r²SCAN+rVV10": -0.81, "rev-vdW-DF2": -0.68, "optB88-vdW": -0.88}, {"member": "α-cristobalite SiO₂(101) with 4.9 Cl per nm²", "r²SCAN+rVV10": -0.41, "rev-vdW-DF2": -0.38, "optB88-vdW": -0.58, "HSE06-D3(BJ)": -0.48, "ωB97M-V": -0.46}, {"member": "α-cristobalite SiO₂(101) with 4.9 NH₂ per nm²", "r²SCAN+rVV10": -0.66, "rev-vdW-DF2": -0.61, "optB88-vdW": -0.82, "HSE06-D3(BJ)": -0.72, "ωB97M-V": -0.68}, {"member": "α-cristobalite SiO₂(101) with 4.9 OCH₃ per nm²", "note": "The search for poses also met a reacted state (SiMe₃(NMe₂) → SiC₃H₉* + C₂H₆N(CH₃)*, with what it took from the face in brackets) at about -1.6 eV in r²SCAN+rVV10, below the bound molecule and every product on the surface that is given. No path to it is given, so the molecule may be held more firmly than these values and rates suggest.", "r²SCAN+rVV10": -0.48, "rev-vdW-DF2": -0.38, "optB88-vdW": -0.64, "HSE06-D3(BJ)": -0.49, "ωB97M-V": -0.54}, {"member": "α-cristobalite SiO₂(101) with 4.9 Si–H per nm²", "r²SCAN+rVV10": -0.43, "rev-vdW-DF2": -0.38, "optB88-vdW": -0.58, "HSE06-D3(BJ)": -0.52, "ωB97M-V": -0.49}, {"member": "α-cristobalite SiO₂(101) with 4.9 single silanols per nm²", "r²SCAN+rVV10": -1.02, "rev-vdW-DF2": -0.97, "optB88-vdW": -1.18, "HSE06-D3(BJ)": -1.05, "ωB97M-V": -0.98}, {"member": "β-Si₃N₄(0001) with 6.0 Cl and 6.0 NH per nm²", "r²SCAN+rVV10": -0.41, "rev-vdW-DF2": -0.39, "optB88-vdW": -0.57, "HSE06-D3(BJ)": -0.49, "ωB97M-V": -0.47}, {"member": "β-Si₃N₄(0001) with 6.0 OH and 6.0 NH per nm²", "r²SCAN+rVV10": -0.94, "optB88-vdW": -1.1, "HSE06-D3(BJ)": -0.99, "ωB97M-V": -0.89}, {"member": "β-Si₃N₄(0001) with 6.0 Si–H and 6.0 NH per nm²", "r²SCAN+rVV10": -0.56, "rev-vdW-DF2": -0.53, "optB88-vdW": -0.72, "HSE06-D3(BJ)": -0.69, "ωB97M-V": -0.66}, {"member": "θ-TaN(0001), with a full layer of NH in the places of the next N", "r²SCAN+rVV10": -0.67, "rev-vdW-DF2": -0.58, "optB88-vdW": -0.77}]}, {"quantity": "the energy of the fastest reaction's top, from the reactants, in eV"}, {"quantity": "the fastest reaction's barrier from the bound molecule, in eV", "methods_and_checks": ["Plane-wave PAW DFT on slabs in the DFT code. Learned potentials proposed the structures, r²SCAN+rVV10 converged them, and any other method is a single point on those. Energies have no zero-point terms. The fastest of the searched reactions is taken for each member, by transition-state theory at 250 °C and 10 Pa, so its sort can change along the series. No rate can exceed the gas's collisions with a site. A star marks what is bound to the surface, and an amorphous face is one small patch, whose sites may not be typical. A product can fall back until its by-product leaves, or until a further step uses it up, which is assumed to take a second. An H atom that splits off an arriving molecule on a metal is assumed not to return. This method's transition states missed our check against measurements: r²SCAN+rVV10 put 18 of 19, mostly of small molecules on silicon and metals, lower against the gas than experiments do, and was off by 0.38 eV on average (76% of their mean size, or 3.7 decades in a rate at 250 °C), and rev-vdW-DF2 by 0.30 eV (59%). A second check judged r²SCAN+rVV10's mean errors by pass marks that we fixed beforehand. Its measurements are mostly of small molecules, and its desorptions mostly of weakly bound ones, near 200 K. The 55 free-energy barriers to desorption from metals were 22% off, mostly too high, which passes, but is no better than guessing one value for all (rev-vdW-DF2 was 30% off, mostly too low, and misses). Without Au and Ag r²SCAN+rVV10's error is 32%, which would miss. The 31 on bare oxides and graphite were 18% off, which passes (rev-vdW-DF2 was 29% off, and misses). The 20 prefactors of desorption were 1.5 decades off, mostly too high, which only just passes, but is no better than guessing one value for all. The 16 free-energy barriers to a first reaction on metals were 26% off, mostly too low, which misses (rev-vdW-DF2 was 26% off, mostly too low, and misses). The 14 free-energy barriers to a layer's decomposition on metals were 51% off, mostly too high, which misses, and is no better than guessing one value for all (rev-vdW-DF2 was 50% off, and misses). The worst was four times too high, in a perfect layer that left its fragments no free site, and 3 more layers gave no value. The 10 chances that a precursor reacts at a collision were 4.2 decades off, too high in 8, which misses, and is no better than guessing one value for all (rev-vdW-DF2 was 4.0 decades off, too high in 8, and misses). About half of those references are our estimates from the dose that saturates a face, whereas the calculation is for its best site. The 12 chances that H₂ or CH₄ reacts at a collision with a metal were 1.6 decades off, too high in 12, which passes (rev-vdW-DF2 was 1.0 decades off, too high in 10, and passes). The 43 full layers' densities were 27% off, which misses. On metals the outcome was right for 42 of 43 molecules that react on heating, and 18 of 27 that leave whole, which misses. Another 5 of its slowest cases hadn't ended. No rate was checked for a precursor of Mo, Ru or Hf, on a native oxide, or for any precursor on a layer. These are calculated steps on ideal slabs, and no forecast of whether or where a film grows, even where the methods agree. A rule that we built on such steps called 22 of 50 published cases of selective deposition rightly (44%), where always saying “no selectivity” gets 25."], "members": [{"member": "4H-SiC(0001), with one H on each top Si atom", "note": "Si–H* + SiMe₃(NMe₂) → Si–SiMe₃* + HNMe₂.", "r²SCAN+rVV10": 2.74, "rev-vdW-DF2": 2.62, "optB88-vdW": 2.68, "HSE06-D3(BJ)": 2.71, "ωB97M-V": 2.89}, {"member": "4H-SiC(0001), with one OH on each top Si atom", "note": "O–H* + SiMe₃(NMe₂) → O–SiMe₃* + HNMe₂. One of its bonds parts where no saddle was located, so its saddle is that of another stage.", "r²SCAN+rVV10": 1.6, "rev-vdW-DF2": 1.62, "optB88-vdW": 1.62, "HSE06-D3(BJ)": 1.64, "ωB97M-V": 1.61}, {"member": "Co(0001), with a full layer of H in fcc hollows", "note": "SiMe₃(NMe₂) → C₅H₁₄NSi* + H*, by C–H scission. A ligand's leaving with one of the face's H wasn't among the sorts that were searched, and its top might be lower.", "r²SCAN+rVV10": 1.98, "rev-vdW-DF2": 1.87, "optB88-vdW": 1.96}, {"member": "Cu(100), with half a layer of Cl in fourfold hollows (c(2×2))", "note": "SiMe₃(NMe₂) → C₅H₁₄NSi* + H*, by C–H scission, on the face's metal atoms.", "r²SCAN+rVV10": 1.56, "rev-vdW-DF2": 1.51, "optB88-vdW": 1.53}, {"member": "Cu₂O(100) with 5.6 bridging OH per nm² (a model of copper's native oxide)", "note": "O–H* + SiMe₃(NMe₂) → O–SiMe₃* + HNMe₂.", "r²SCAN+rVV10": 0.76, "rev-vdW-DF2": 0.76, "optB88-vdW": 0.76}, {"member": "Ge(100)-(2×1), with one H on each dimer atom", "note": "Ge–H* + SiMe₃(NMe₂) → Ge–SiMe₃* + HNMe₂. Our H-terminated Ge(100) is taken to keep all its H, but a dimer's loss of H₂ costs only 1.3 eV on average in r²SCAN+rVV10. So a hot face has some bare dimers, whose reactions are left out, and can outweigh those that are given.", "r²SCAN+rVV10": 0.83, "rev-vdW-DF2": 0.73, "optB88-vdW": 0.76, "ωB97M-V": 0.94}, {"member": "Mo(110), with half a layer of O in threefold hollows (2×1)", "note": "SiMe₃(NMe₂) → C₅H₁₄NSi* + H*, by C–H scission, on the face's metal atoms.", "r²SCAN+rVV10": 0.48, "rev-vdW-DF2": 0.33, "optB88-vdW": 0.38}, {"member": "Ru(0001), with a full layer of H in fcc hollows", "note": "SiMe₃(NMe₂) → C₅H₁₄NSi* + H*, by C–H scission. Its saddle is very loose, or another motion's. A ligand's leaving with one of the face's H wasn't among the sorts that were searched, and its top might be lower.", "r²SCAN+rVV10": 1.38, "rev-vdW-DF2": 1.33, "optB88-vdW": 1.41}, {"member": "Ru(0001), with a quarter layer of O in hcp hollows (2×2)", "note": "SiMe₃(NMe₂) → C₅H₁₄NSi* + H*, by C–H scission, on the face's metal atoms.", "r²SCAN+rVV10": 0.51, "rev-vdW-DF2": 0.36, "optB88-vdW": 0.42}, {"member": "Si(100)-(2×1), with one Cl on each dimer atom", "note": "Cl* + SiMe₃(NMe₂) → NMe₂* + SiMe₃Cl. A stretch of its way has no located saddle, and a higher one may lie there. ", "rev-vdW-DF2": 1.84, "optB88-vdW": 1.87, "HSE06-D3(BJ)": 1.85}, {"member": "Si(100)-(2×1), with one H on each dimer atom", "note": "Si–H* + SiMe₃(NMe₂) → Si–SiMe₃* + HNMe₂. Our H-terminated Si(100) is taken to keep all its H, but a dimer's loss of H₂ costs only 2.2 eV on average in r²SCAN+rVV10. So a hot face has some bare dimers, whose reactions are left out, and can outweigh those that are given.", "r²SCAN+rVV10": 1.22, "rev-vdW-DF2": 1.15, "optB88-vdW": 1.23, "HSE06-D3(BJ)": 1.08, "ωB97M-V": 1.31}, {"member": "Si(100)-(2×1), with one NH₂ and one H on each dimer, and every NH₂ on the same side of the row", "note": "N–H* + SiMe₃(NMe₂) → N–SiMe₃* + HNMe₂.", "r²SCAN+rVV10": 1.26, "rev-vdW-DF2": 1.19, "optB88-vdW": 1.25, "HSE06-D3(BJ)": 1.31, "ωB97M-V": 1.35}, {"member": "Si(100)-(2×1), with one OH and one H on each dimer, and every OH on the same side of the row", "note": "O–H* + SiMe₃(NMe₂) → O–SiMe₃* + HNMe₂.", "r²SCAN+rVV10": 0.54, "optB88-vdW": 0.54, "HSE06-D3(BJ)": 0.6, "ωB97M-V": 0.49}, {"member": "Si(110), with one H on each top Si atom", "note": "Si–H* + SiMe₃(NMe₂) → Si–SiMe₃* + HNMe₂. A stretch of its way has no located saddle, and a higher one may lie there. One of its bonds parts where no saddle was located, so its saddle is that of another stage.", "r²SCAN+rVV10": 1.63, "rev-vdW-DF2": 1.57, "optB88-vdW": 1.65, "HSE06-D3(BJ)": 1.56, "ωB97M-V": 1.76}, {"member": "Si₀.₅Ge₀.₅(100), with OH on each dimer's Si and H on its Ge, on alternate sides of the row", "note": "O–H* + SiMe₃(NMe₂) → O–SiMe₃* + HNMe₂.", "r²SCAN+rVV10": 0.49, "rev-vdW-DF2": 0.48, "optB88-vdW": 0.46, "HSE06-D3(BJ)": 0.53, "ωB97M-V": 0.46}, {"member": "Si₀.₅Ge₀.₅(100)-(2×1), with one H on each dimer atom", "note": "Ge–H* + SiMe₃(NMe₂) → Ge–SiMe₃* + HNMe₂. Our H-terminated SiGe(100) is taken to keep all its H, but a dimer's loss of H₂ costs only 1.7 eV on average in r²SCAN+rVV10. So a hot face has some bare dimers, whose reactions are left out, and can outweigh those that are given.", "r²SCAN+rVV10": 0.9, "rev-vdW-DF2": 0.81, "optB88-vdW": 0.85, "HSE06-D3(BJ)": 0.84, "ωB97M-V": 1.0}, {"member": "TiN(111), with a full layer of F in the places of the next N", "note": "F* + SiMe₃(NMe₂) → NMe₂* + SiMe₃F. Its saddle is that of one stage of the reaction, and wasn't joined to the reactants and the product, so a higher one may lie on the way.", "r²SCAN+rVV10": 2.8, "rev-vdW-DF2": 3.07, "optB88-vdW": 3.03}, {"member": "TiN(111), with a full layer of NH in the places of the next N", "note": "N–H* + SiMe₃(NMe₂) → N–SiMe₃* + HNMe₂.", "r²SCAN+rVV10": 2.52, "rev-vdW-DF2": 2.47, "optB88-vdW": 2.52}, {"member": "TiN(111), with a full layer of O in the places of the next N, and H on one O in three", "note": "O–H* + SiMe₃(NMe₂) → O–SiMe₃* + HNMe₂. One of its bonds parts where no saddle was located, so its saddle is that of another stage. Our oxidised TiN ends in a closed, ordered layer, in which each O is bonded to three Ti, with no terminal OH or open Ti. In r²SCAN+rVV10 at 250 °C, eight inhibitors reacted 3 to 26 decades more slowly on it than on our amorphous TiO₂, so a real, disordered oxide on TiN may be far more reactive.", "r²SCAN+rVV10": 1.43, "rev-vdW-DF2": 1.45, "optB88-vdW": 1.44}, {"member": "W(110), with half a layer of O in threefold hollows (2×1)", "note": "SiMe₃(NMe₂) → C₅H₁₄NSi* + H*, by C–H scission, on the face's metal atoms. Another proposed path, which might be lower, came to nothing in DFT.", "r²SCAN+rVV10": 0.39, "rev-vdW-DF2": 0.31, "optB88-vdW": 0.38}, {"member": "a disordered RuO₂ layer on Ru(0001), with 3.8 OH per nm² (a model of ruthenium's native oxide)", "note": "O–H* + SiMe₃(NMe₂) → O–SiMe₃* + HNMe₂. The face has rearranged under the bound molecule, in that 1 of its Ru–O bonds parted. The binding includes that, and no barrier to it was searched for. In r²SCAN+rVV10 the sizes of the face's moments grow by 3 μB in all under the bound molecule, and the binding includes that change.", "r²SCAN+rVV10": 0.94, "rev-vdW-DF2": 0.86, "optB88-vdW": 0.86}, {"member": "aminated monoclinic HfO₂(001), with 3.8 bridging NH₂ and 3.8 bridging OH per nm²", "note": "O–H* + SiMe₃(NMe₂) → O–SiMe₃* + HNMe₂. Its top is the highest structure on the lowest way through all that DFT's search calculated, and may be no true saddle. Another reaction is quicker, but mostly turns back (SiMe₃(NMe₂) → SiMe₃* + NMe₂*).", "r²SCAN+rVV10": 1.15, "rev-vdW-DF2": 1.19, "optB88-vdW": 1.17, "HSE06-D3(BJ)": 1.31, "ωB97M-V": 1.12}, {"member": "amorphous Al₂O₃ with 7.2 F per nm²", "note": "F* + SiMe₃(NMe₂) → NMe₂* + SiMe₃F. In r²SCAN+rVV10 its products lie 0.62 eV above that top, which can matter more to its rate.", "r²SCAN+rVV10": 1.89, "rev-vdW-DF2": 1.8, "optB88-vdW": 1.82, "HSE06-D3(BJ)": 1.88, "ωB97M-V": 1.95}, {"member": "amorphous Al₂O₃ with 7.2 OH per nm²", "note": "O–H* + SiMe₃(NMe₂) → O–SiMe₃* + HNMe₂. Its saddle is very loose, or another motion's.", "rev-vdW-DF2": 0.74, "optB88-vdW": 0.76, "HSE06-D3(BJ)": 0.78, "ωB97M-V": 0.87}, {"member": "amorphous HfO₂ with 6.7 F per nm²", "note": "F* + SiMe₃(NMe₂) → NMe₂* + SiMe₃F.", "r²SCAN+rVV10": 1.61, "rev-vdW-DF2": 1.52, "optB88-vdW": 1.58, "HSE06-D3(BJ)": 1.78, "ωB97M-V": 1.69}, {"member": "amorphous HfO₂ with 6.7 OH per nm²", "note": "O–H* + SiMe₃(NMe₂) → O–SiMe₃* + HNMe₂.", "r²SCAN+rVV10": 0.76, "rev-vdW-DF2": 0.59, "optB88-vdW": 0.73, "HSE06-D3(BJ)": 0.84, "ωB97M-V": 0.98}, {"member": "amorphous InGaZnO₄ with 6.9 OH per nm²", "note": "O–H* + SiMe₃(NMe₂) → O–SiMe₃* + HNMe₂.", "r²SCAN+rVV10": 0.54, "rev-vdW-DF2": 0.6, "optB88-vdW": 0.65, "HSE06-D3(BJ)": 0.68}, {"member": "amorphous MoO₃ with 4.1 OH per nm² (a model of molybdenum's native oxide)", "note": "O–H* + SiMe₃(NMe₂) → O–SiMe₃* + HNMe₂. Its top is no saddle, but a structure on the way that stands in for one, so it's rough. In r²SCAN+rVV10 both the bound molecule and the face have gained spin, so an electron has probably moved between them, and the binding includes that. The bound molecule is an ion, with a Bader charge of +0.9 e and no bond to the face. The search for poses also met a reacted state at about -2.8 eV in r²SCAN+rVV10, below the bound molecule and every product on the surface that is given. No path to it is given, so the molecule may be held more firmly than these values and rates suggest. D3's coefficients for Mo switch near these structures, by a step of about 0.17 eV for each such atom, so HSE06-D3(BJ)'s values are less sure.", "r²SCAN+rVV10": 0.47, "rev-vdW-DF2": 0.33, "optB88-vdW": 0.43, "HSE06-D3(BJ)": 0.86}, {"member": "amorphous SiO₂ with 4.1 F per nm²", "note": "SiMe₃(NMe₂) → SiMe₃* + NMe₂*, opening one of the face's Si–O bonds. Its top has no imaginary vibration among the atoms that were moved, so it's very flat, or needs more of the face to move.", "r²SCAN+rVV10": 1.01, "rev-vdW-DF2": 1.03, "optB88-vdW": 1.16, "HSE06-D3(BJ)": 1.14, "ωB97M-V": 1.01}, {"member": "amorphous SiO₂ with 4.1 OH per nm²", "note": "O–H* + SiMe₃(NMe₂) → O–SiMe₃* + HNMe₂. Its top is a saddle that a separate search of ours found, and wasn't converged again here.", "r²SCAN+rVV10": 0.45, "rev-vdW-DF2": 0.48, "optB88-vdW": 0.43, "HSE06-D3(BJ)": 0.54, "ωB97M-V": 0.38}, {"member": "amorphous SiO₂ with 4.1 Si–CH₃ per nm²", "note": "SiMe₃(NMe₂) → SiMe₃* + NMe₂*, opening one of the face's Si–O bonds. A stretch of its way has no located saddle, and a higher one may lie there. Its top has no imaginary vibration among the atoms that were moved, so it's very flat, or needs more of the face to move. ", "r²SCAN+rVV10": 1.51, "rev-vdW-DF2": 1.51, "optB88-vdW": 1.54, "HSE06-D3(BJ)": 1.61, "ωB97M-V": 1.42}, {"member": "amorphous Si₂N₂O with 1.7 NH₂, 3.4 OH and 3.4 NH per nm²", "note": "O–H* + SiMe₃(NMe₂) → O–SiMe₃* + HNMe₂.", "r²SCAN+rVV10": 0.5, "rev-vdW-DF2": 0.45, "optB88-vdW": 0.47, "ωB97M-V": 0.52}, {"member": "amorphous Si₃N₄ with 4.3 F and 4.3 NH per nm²", "note": "N–H* + SiMe₃(NMe₂) → N–SiMe₃* + HNMe₂.", "r²SCAN+rVV10": 1.15, "rev-vdW-DF2": 1.09, "optB88-vdW": 1.13, "HSE06-D3(BJ)": 1.16, "ωB97M-V": 1.13}, {"member": "amorphous Si₃N₄ with 4.3 NH₂ and 4.3 NH per nm²", "note": "N–H* + SiMe₃(NMe₂) → N–SiMe₃* + HNMe₂.", "r²SCAN+rVV10": 1.38, "rev-vdW-DF2": 1.32, "optB88-vdW": 1.37, "HSE06-D3(BJ)": 1.37, "ωB97M-V": 1.45}, {"member": "amorphous TiO₂ with 4.1 OH per nm²", "note": "O–H* + SiMe₃(NMe₂) → O–SiMe₃* + HNMe₂.", "r²SCAN+rVV10": 0.41, "rev-vdW-DF2": 0.26, "optB88-vdW": 0.25, "HSE06-D3(BJ)": 0.36}, {"member": "bare C54-TiSi₂(001)", "note": "SiMe₃(NMe₂) → C₅H₁₄NSi* + H*, by C–H scission. The face has rearranged under the bound molecule, in that 2 of its Si–Si and 2 of its Ti–Si bonds parted. The binding includes that, and no barrier to it was searched for.", "r²SCAN+rVV10": 0.96, "rev-vdW-DF2": 0.77, "optB88-vdW": 0.99}, {"member": "bare Co(0001)", "note": "SiMe₃(NMe₂) → C₅H₁₄NSi* + H*, by C–H scission.", "r²SCAN+rVV10": 0.69, "rev-vdW-DF2": 0.56, "optB88-vdW": 0.62}, {"member": "bare CoSi₂(111), ending in a Si–Co–Si trilayer", "note": "SiMe₃(NMe₂) → C₅H₁₄NSi* + H*, by C–H scission.", "r²SCAN+rVV10": 0.71, "rev-vdW-DF2": 0.66, "optB88-vdW": 0.68}, {"member": "bare Cu(100)", "note": "SiMe₃(NMe₂) → C₅H₁₄NSi* + H*, by C–H scission.", "r²SCAN+rVV10": 1.14, "rev-vdW-DF2": 1.23, "optB88-vdW": 1.34}, {"member": "bare Cu(110)", "note": "SiMe₃(NMe₂) → C₅H₁₄NSi* + H*, by C–H scission.", "r²SCAN+rVV10": 0.98, "rev-vdW-DF2": 1.05, "optB88-vdW": 1.15}, {"member": "bare Cu(111)", "note": "SiMe₃(NMe₂) → C₅H₁₄NSi* + H*, by C–H scission.", "r²SCAN+rVV10": 0.96, "rev-vdW-DF2": 0.87, "optB88-vdW": 0.94}, {"member": "bare Ir(111)", "note": "SiMe₃(NMe₂) → C₅H₁₄NSi* + H*, by C–H scission.", "r²SCAN+rVV10": 0.38, "rev-vdW-DF2": 0.47, "optB88-vdW": 0.6}, {"member": "bare Mo(110)", "note": "SiMe₃(NMe₂) → C₅H₁₄NSi* + H*, by C–H scission.", "r²SCAN+rVV10": 0.41, "rev-vdW-DF2": 0.4, "optB88-vdW": 0.48}, {"member": "bare NiSi(010), in the setting Pnma, whose b is the shortest axis", "note": "SiMe₃(NMe₂) → C₅H₁₄NSi* + H*, by C–H scission.", "r²SCAN+rVV10": 1.02, "optB88-vdW": 1.17}, {"member": "bare Pt(111)", "note": "SiMe₃(NMe₂) → C₅H₁₄NSi* + H*, by C–H scission.", "r²SCAN+rVV10": 0.53, "rev-vdW-DF2": 0.61, "optB88-vdW": 0.73}, {"member": "bare Rh(111)", "note": "SiMe₃(NMe₂) → C₅H₁₄NSi* + H*, by C–H scission.", "r²SCAN+rVV10": 0.38, "rev-vdW-DF2": 0.41, "optB88-vdW": 0.52}, {"member": "bare Ru(0001)", "note": "SiMe₃(NMe₂) → C₅H₁₄NSi* + H*, by C–H scission.", "r²SCAN+rVV10": 0.3, "rev-vdW-DF2": 0.34, "optB88-vdW": 0.47}, {"member": "bare Ru(10-10)", "note": "SiMe₃(NMe₂) → C₅H₁₄NSi* + H*, by C–H scission.", "r²SCAN+rVV10": 0.39, "rev-vdW-DF2": 0.35, "optB88-vdW": 0.4}, {"member": "bare RuO₂(110)", "note": "SiMe₃(NMe₂) → SiMe₃* + NMe₂*. Another reaction is quicker, but mostly turns back (SiMe₃(NMe₂) → C₅H₁₄NSi* + H*, by C–H scission).", "r²SCAN+rVV10": 0.94, "rev-vdW-DF2": 0.89, "optB88-vdW": 0.89}, {"member": "bare Ta(110)", "note": "SiMe₃(NMe₂) → C₅H₁₄NSi* + H*, by C–H scission.", "r²SCAN+rVV10": 0.33, "rev-vdW-DF2": 0.43, "optB88-vdW": 0.53}, {"member": "bare TiC(100)", "note": "SiMe₃(NMe₂) → SiMe₃* + NMe₂*. Another reaction is quicker, but mostly turns back (SiMe₃(NMe₂) → C₅H₁₄NSi* + H*, by C–H scission).", "r²SCAN+rVV10": 1.42, "rev-vdW-DF2": 1.39, "optB88-vdW": 1.46}, {"member": "bare TiN(100)", "note": "SiMe₃(NMe₂) → C₅H₁₄NSi* + H*, by C–H scission, on the face's metal atoms. Another reaction is quicker, but mostly turns back (SiMe₃(NMe₂) → C₅H₁₄NSi* + H*, by C–H scission, with the H going to the face's N).", "r²SCAN+rVV10": 1.55, "rev-vdW-DF2": 1.55, "optB88-vdW": 1.56}, {"member": "bare W(110)", "note": "SiMe₃(NMe₂) → C₅H₁₄NSi* + H*, by C–H scission.", "r²SCAN+rVV10": 0.32, "rev-vdW-DF2": 0.34, "optB88-vdW": 0.43}, {"member": "bare WC(0001), ending in W", "note": "SiMe₃(NMe₂) → C₅H₁₄NSi* + H*, by C–H scission. The search for poses also met a reacted state (SiMe₃(NMe₂) → SiC₄H₁₂N* + CH₂* + H*) at about -3.8 eV in r²SCAN+rVV10, below the bound molecule and every product on the surface that is given. No path to it is given, so the molecule may be held more firmly than these values and rates suggest.", "r²SCAN+rVV10": 0.32, "rev-vdW-DF2": 0.3, "optB88-vdW": 0.4}, {"member": "bare amorphous Al₂O₃", "note": "SiMe₃(NMe₂) → SiMe₃* + NMe₂*.", "r²SCAN+rVV10": 0.42, "rev-vdW-DF2": 0.43, "optB88-vdW": 0.44, "HSE06-D3(BJ)": 0.35, "ωB97M-V": 0.44}, {"member": "bare amorphous HfO₂", "note": "SiMe₃(NMe₂) → SiMe₃* + NMe₂*. ", "rev-vdW-DF2": 0.89, "optB88-vdW": 0.88, "HSE06-D3(BJ)": 0.8, "ωB97M-V": 0.74}, {"member": "bare cubic TaN(100), distorted", "note": "SiMe₃(NMe₂) → C₅H₁₄NSi* + H*, by C–H scission, on the face's metal atoms. Our TaN(100) has only three planes, which may be too few. ", "r²SCAN+rVV10": 0.72, "rev-vdW-DF2": 0.73, "optB88-vdW": 0.75}, {"member": "bare tetragonal W₂N(001), of the β-Mo₂N type", "note": "SiMe₃(NMe₂) → C₅H₁₄NSi* + H*, by C–H scission, on the face's metal atoms.", "r²SCAN+rVV10": 0.46, "rev-vdW-DF2": 0.53, "optB88-vdW": 0.61}, {"member": "bare β-Mo₂N(001)", "note": "SiMe₃(NMe₂) → C₅H₁₄NSi* + H*, by C–H scission, on the face's metal atoms.", "r²SCAN+rVV10": 0.6, "rev-vdW-DF2": 0.54, "optB88-vdW": 0.61}, {"member": "chlorinated monoclinic HfO₂(-111), with 2.3 terminal Cl and 6.9 bridging Cl per nm²", "note": "Cl* + SiMe₃(NMe₂) → NMe₂* + SiMe₃Cl.", "r²SCAN+rVV10": 3.0, "rev-vdW-DF2": 2.77, "optB88-vdW": 2.73, "HSE06-D3(BJ)": 3.1}, {"member": "dried amorphous SiO₂, with strained, exposed Si and 1.4 free OH per nm²", "note": "SiMe₃(NMe₂) → SiMe₃* + NMe₂*, opening one of the face's Si–O bonds. Its top has no imaginary vibration among the atoms that were moved, so it's very flat, or needs more of the face to move.", "r²SCAN+rVV10": 0.89, "rev-vdW-DF2": 0.95, "HSE06-D3(BJ)": 0.88, "ωB97M-V": 0.89}, {"member": "hydroxylated hexagonal La₂O₃(0001), with 10.0 OH per nm²", "note": "O–H* + SiMe₃(NMe₂) → O–SiMe₃* + HNMe₂.", "r²SCAN+rVV10": 1.01, "rev-vdW-DF2": 1.07, "optB88-vdW": 1.1, "HSE06-D3(BJ)": 1.02, "ωB97M-V": 1.09}, {"member": "hydroxylated monoclinic HfO₂(-111), with 2.3 terminal OH and 2.3 bridging OH per nm²", "note": "O–H* + SiMe₃(NMe₂) → O–SiMe₃* + HNMe₂.", "r²SCAN+rVV10": 0.81, "HSE06-D3(BJ)": 0.77, "ωB97M-V": 0.84}, {"member": "hydroxylated monoclinic ZrO₂(-111), with 4.5 bridging OH per nm²", "note": "O–H* + SiMe₃(NMe₂) → O–SiMe₃* + HNMe₂. The face has rearranged under the bound molecule, in that 1 of its Zr–O bonds parted. The binding includes that, and no barrier to it was searched for.", "r²SCAN+rVV10": 0.8, "rev-vdW-DF2": 0.77, "optB88-vdW": 0.8, "HSE06-D3(BJ)": 0.93, "ωB97M-V": 0.87}, {"member": "hydroxylated rutile SnO₂(110), with 4.7 terminal OH and 4.7 bridging OH per nm²", "note": "O–H* + SiMe₃(NMe₂) → O–SiMe₃* + HNMe₂. Another proposed path, which might be lower, came to nothing in DFT. Another reaction is quicker, but mostly turns back (SiMe₃(NMe₂) → SiC₅H₁₅N(H)*, with what it took from the face in brackets).", "r²SCAN+rVV10": 0.72, "rev-vdW-DF2": 0.77, "optB88-vdW": 0.72, "HSE06-D3(BJ)": 0.73}, {"member": "hydroxylated wurtzite ZnO(0001), with 5.6 bridging OH per nm²", "note": "SiMe₃(NMe₂) → SiMe₃* + NMe₂*. Its top has no imaginary vibration among the atoms that were moved, so it's very flat, or needs more of the face to move. Its top is that of an earlier step, on the one way that DFT traced back from its path's start, and another way might be lower. The face has rearranged under the bound molecule, in that 4 of its Zn–O bonds parted. The binding includes that, and no barrier to it was searched for.", "r²SCAN+rVV10": 0.71, "rev-vdW-DF2": 0.56, "optB88-vdW": 0.59, "HSE06-D3(BJ)": 0.64}, {"member": "methylated amorphous SiO₂ (a model of SiOCH), with 2.8 Si–CH₃ and 1.4 OH per nm²", "note": "O–H* + SiMe₃(NMe₂) → O–SiMe₃* + HNMe₂.", "r²SCAN+rVV10": 0.56, "rev-vdW-DF2": 0.52, "optB88-vdW": 0.49, "HSE06-D3(BJ)": 0.58, "ωB97M-V": 0.5}, {"member": "wurtzite CoO(0001) with 5.7 bridging OH per nm² (a model of cobalt's native oxide)", "note": "SiMe₃(NMe₂) → SiMe₃* + NMe₂*. Another path is quicker, but mostly turns back (SiMe₃(NMe₂) → SiMe₃* + NMe₂*). On the cobalt oxide, rev-vdW-DF2 and optB88-vdW nearly close the slab's gap (to 0.1 and 0.2 eV, against 0.9 in r²SCAN+rVV10 and 2.6 in HSE06-D3(BJ)), so their values there deserve less trust. For two layers' loss by heat they put the products 0.4 to 1.1 eV (18 to 36%) below r²SCAN+rVV10's, where HSE06-D3(BJ) put them 0.3 eV above.", "r²SCAN+rVV10": 0.67, "rev-vdW-DF2": 0.75, "optB88-vdW": 0.73, "HSE06-D3(BJ)": 0.74}, {"member": "α-cristobalite SiO₂(101) with 4.9 Cl per nm²", "note": "Cl* + SiMe₃(NMe₂) → NMe₂* + SiMe₃Cl.", "r²SCAN+rVV10": 1.61, "rev-vdW-DF2": 1.63, "optB88-vdW": 1.64, "HSE06-D3(BJ)": 1.72, "ωB97M-V": 1.59}, {"member": "α-cristobalite SiO₂(101) with 4.9 NH₂ per nm²", "note": "N–H* + SiMe₃(NMe₂) → N–SiMe₃* + HNMe₂.", "r²SCAN+rVV10": 1.32, "rev-vdW-DF2": 1.28, "optB88-vdW": 1.31, "HSE06-D3(BJ)": 1.35, "ωB97M-V": 1.37}, {"member": "α-cristobalite SiO₂(101) with 4.9 OCH₃ per nm²", "note": "OMe* + SiMe₃(NMe₂) → NMe₂* + SiMe₃(OMe). The search for poses also met a reacted state (SiMe₃(NMe₂) → SiC₃H₉* + C₂H₆N(CH₃)*, with what it took from the face in brackets) at about -1.6 eV in r²SCAN+rVV10, below the bound molecule and every product on the surface that is given. No path to it is given, so the molecule may be held more firmly than these values and rates suggest.", "r²SCAN+rVV10": 1.72, "rev-vdW-DF2": 1.84, "optB88-vdW": 1.83, "HSE06-D3(BJ)": 1.91, "ωB97M-V": 1.64}, {"member": "α-cristobalite SiO₂(101) with 4.9 Si–H per nm²", "note": "Si–H* + SiMe₃(NMe₂) → Si–NMe₂* + SiHMe₃.", "r²SCAN+rVV10": 1.41, "rev-vdW-DF2": 1.46, "optB88-vdW": 1.5, "HSE06-D3(BJ)": 1.44, "ωB97M-V": 1.49}, {"member": "α-cristobalite SiO₂(101) with 4.9 single silanols per nm²", "note": "O–H* + SiMe₃(NMe₂) → O–SiMe₃* + HNMe₂.", "r²SCAN+rVV10": 0.56, "rev-vdW-DF2": 0.61, "optB88-vdW": 0.59, "HSE06-D3(BJ)": 0.63, "ωB97M-V": 0.49}, {"member": "β-Si₃N₄(0001) with 6.0 Cl and 6.0 NH per nm²", "note": "Cl* + SiMe₃(NMe₂) → NMe₂* + SiMe₃Cl. One of its bonds parts where no saddle was located, so its saddle is that of another stage.", "r²SCAN+rVV10": 3.67, "rev-vdW-DF2": 3.54, "optB88-vdW": 3.54, "HSE06-D3(BJ)": 3.83, "ωB97M-V": 3.74}, {"member": "β-Si₃N₄(0001) with 6.0 OH and 6.0 NH per nm²", "note": "O–H* + SiMe₃(NMe₂) → O–SiMe₃* + HNMe₂. A stretch of its way has no located saddle, and a higher one may lie there. One of its bonds parts where no saddle was located, so its saddle is that of another stage.", "r²SCAN+rVV10": 0.57, "rev-vdW-DF2": 0.68, "optB88-vdW": 0.63, "HSE06-D3(BJ)": 0.62, "ωB97M-V": 0.46}, {"member": "β-Si₃N₄(0001) with 6.0 Si–H and 6.0 NH per nm²", "note": "Si–H* + SiMe₃(NMe₂) → Si–NMe₂* + SiHMe₃.", "r²SCAN+rVV10": 2.17, "rev-vdW-DF2": 2.17, "optB88-vdW": 2.24, "HSE06-D3(BJ)": 2.14, "ωB97M-V": 2.2}, {"member": "θ-TaN(0001), with a full layer of NH in the places of the next N", "note": "N–H* + SiMe₃(NMe₂) → N–SiMe₃* + HNMe₂. ", "r²SCAN+rVV10": 2.78, "rev-vdW-DF2": 2.84, "optB88-vdW": 2.88}]}, {"quantity": "the fastest reaction's effective free-energy barrier G at 250 °C and 10 Pa, in eV, such that its rate for a site is (kT/h) exp(−G/kT)"}]}